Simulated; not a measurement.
{"formula": "Cs3MoF6", "space_group": "Fm-3m", "property": "electric field gradients and quadrupole couplings", "method": {"name": "r²SCAN+U (U = 2.7 eV on Mo)", "program": "dft", "known_error": "In our tests on 74 crystals, none a known magnet or with a U, 83 quadrupole couplings lay typically 10% from the measured ones, but small ones can be far off, and in four salts with nearly degenerate d orbitals Fe's Mössbauer splittings were mostly 1.6 to 3 times too large."}, "notes": ["The gradients are for atoms at rest. Vzz is the tensor's principal value of largest size. A site's number counts its element's sites in the structure's order.", "The gradients are those of the magnetic state, whose order, uneven filling of the orbitals or slight distortion can give a site a gradient or an asymmetry that the structure's symmetry forbids. Where it makes a site's atoms differ, the largest is given.", "The remaining notes are on the crystal's structure and ground state.", "The gap in r²SCAN+U may be too narrow, but a U on Mo or W can also open a gap in a crystal that is really a metal.", "r²SCAN+U can choose the wrong magnetic order, or give one to a crystal that really has none."], "caution": "The crystal's structure or ground state is in some doubt; see the notes after the results.", "values": {"sites": {"Cs1": {"Vzz_1e21_V_per_m2": 0.0}, "Cs2": {"Vzz_1e21_V_per_m2": 0.0}, "Mo": {"Vzz_1e21_V_per_m2": 0.0}, "F": {"Vzz_1e21_V_per_m2": 5.71, "asymmetry": 0.0, "Vzz_axis": "along ⟨100⟩ (towards a neighbouring Mo)"}}}, "structure": {"cell": {"a": 9.687}, "sites": [["Cs", "4a", 0, 0, 0], ["Cs", "8c", 0.25, 0.25, 0.25], ["Mo", "4b", 0.5, 0.5, 0.5], ["F", "24e", 0.2871, 0, 0]], "relaxed_in": "r²SCAN+U (U = 2.7 eV on Mo)", "starting_structure": "a calculated one from the Open Quantum Materials Database"}, "ground_state": {"method": "r²SCAN+U", "program": "dft", "energy_above_hull_meV_per_atom": 0, "magnetic_order": "ferromagnetic", "kind_of_order_is_decided_in_this_method": false}, "notes_on_the_results": {"notes": ["Among the atoms of F, Vzz lies along 3 different directions.", "By Löwdin's projections, F's p orbital along the axis of Vzz holds 1.81 electrons, and the two across it 1.91 each on average. These counts move charge from anions to cations, so they compare only between sites with like neighbours, and to about 0.03 electron. In our tests an imbalance of under 0.2 electron followed the gradient poorly.", "The remaining notes are on the crystal's structure and ground state.", "The magnetic order is undecided, since the lowest states are too close to rank with confidence.", "The gap depends on the order: in r²SCAN+U and on the same k-points, another state, with opposed spins and no net moment, has a gap that is 0.07 eV wider."]}, "run_times": {"this_property": ["r²SCAN+U single point with electric field gradients (10 atoms, 6×6×6 k-mesh, spin-polarised): 39 s on 4 vCPUs (Intel Xeon).", "r²SCAN+U single point (10 atoms, 6×6×6 k-mesh, spin-polarised): 42 s on 4 vCPUs (Intel Xeon).", "Together these used 5.4 vCPU-minutes."]}}